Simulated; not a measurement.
{"formula": "Ba3Yb2O5Cl2", "space_group": "I4/mmm", "property": "magnetic ordering temperature, exchange couplings and magnons", "method": {"name": "r²SCAN fit to collinear orders' energies, with a classical Monte Carlo", "program": "The DFT code and UppASD 6.0.2", "known_error": "Our tests had too few crystals with such spins to give its error."}, "notes": ["These values belong to the calculated collinear order, which may well not be the real one, and another order would have others.", "The couplings are from the energies of collinear orders, with the relaxed crystal held. 13 runs were made, in cells of up to 24 atoms. The k-meshes have 48 to 100 points. The order's distortion, which is averaged out of the structure, is left out of these runs too. It lowers the calculated order, so the model can understate that order's stability and its ordering temperature.", "The Curie–Weiss temperature is much rougher than an ordering temperature, and can have the wrong sign where couplings compete.", "With the same couplings, quantum spins S would have mean-field and Curie–Weiss temperatures (S + 1)/S times as large as these classical ones.", "The remaining notes are on the crystal's structure and ground state.", "r²SCAN binds trivalent Yb too weakly, by about 0.6 eV for each Yb atom beyond its usual error, and divalent YbCl₂ by 0.4, in our tests against measurement. It also puts Yb's filled 4f levels too high, which narrows the gap of a compound of divalent Yb or closes it.", "Beside the open 4f shell of trivalent Ce, Eu or Yb, the gap in r²SCAN usually opens at the 4f levels, and was 4 to 8 times too narrow in our tests on five oxides.", "With spin–orbit coupling a gap in r²SCAN is usually too narrow, so it needn't be nearer the real one than the gap without.", "r²SCAN can choose the wrong magnetic order, or give one to a crystal that really has none."], "caution": "Some of these results are doubtful; see the notes after them.", "structure": {"cell": {"a": 4.361, "c": 24.844}, "sites": [["Ba", "2a", 0, 0, 0], ["Ba", "4e", 0, 0, 0.1611], ["Yb", "4e", 0, 0, 0.4158], ["O", "2b", 0, 0, 0.5], ["O", "8g", 0, 0.5, 0.0949], ["Cl", "4e", 0, 0, 0.2954]], "relaxed_in": "r²SCAN", "starting_structure": "a calculated one from the Open Quantum Materials Database"}, "values": {"neel_temperature_K": null}, "ground_state": {"method": "r²SCAN", "program": "dft", "energy_above_hull_meV_per_atom": 0, "magnetic_order": "antiferromagnetic", "kind_of_order_is_decided_in_this_method": false}, "notes_on_the_results": {"notes": ["Those differ slightly, which adds to the error of any difference between the runs, and can by itself fail a check.", "The fit is too poor for any of the figures below to be given as a value. Such a misfit comes from couplings of more than two spins, from orbitals that are filled differently in different orders, or from longer couplings than could be fitted.", "They are fitted to E = −Σ J e·e over pairs of unit vectors, so a positive J favours parallel spins. There are 6 couplings, out to 8.8 Å, which take in those of longer bonds. Of the couplings, 5 are too small to tell from none, and taken as none. The fit misses the energies by 2.0 meV per spin, where those energies span 6.9 meV per spin. The spins are Yb 1.0 μB, by the orders' net moments. Spin–orbit coupling is left out, and the functional describes the f moments of Yb badly, so what follows may be far from the truth.", "The chief couplings in meV, each with the first atom's number of such neighbours: Yb–Yb +0.92 (4 at 6.04 Å).", "All of one atom's couplings add up to: Yb +3.66 meV.", "In the model this order is stable against every small turn, so no spiral, canting or other order lies lower.", "In a classical Monte Carlo (UppASD) it orders at 6.1 K, against 14 K in mean field. In one direction its order has next to no stiffness, since its layers or chains are hardly coupled or since couplings cancel, and a lone layer or chain of such spins never quite orders. So the Monte Carlo's figure is only an estimate: the temperature at which the order spreads across the finite sample that was simulated, or across one of its layers. Whether and where the real crystal orders would depend on its anisotropy and on quantum fluctuations, which are left out. The Curie–Weiss temperature is +14 K for these classical spins.", "Magnons, by UppASD's linear spin-wave theory without anisotropy: their band is 15 meV wide, and a softer mode lies below the long waves, so no speed is given for them.", "The remaining notes are on the crystal's structure and ground state.", "The magnetic order is undecided, since the lowest states are too close to rank with confidence.", "The gap depends on the order: in r²SCAN and on the same k-points, another state, with a net moment of 2.0 μB per formula unit, has a gap that is 0.27 eV narrower.", "In its magnetic order, a distortion strains the crystal by up to 0.2%, which is averaged out in the structure that is given."]}, "run_times": {"this_property": ["r²SCAN single point, 6 runs (24 atoms, 48 k-points, spin-polarised): 32 s to 3.0 min each on 16 vCPUs (AMD EPYC), summing to 8.9 min.", "r²SCAN single point, 5 runs (spin-polarised): from 46 s (12 atoms, 100 k-points) to 1.9 min (24 atoms, 50 k-points) on 4 vCPUs (AMD EPYC), summing to 6.2 min.", "r²SCAN single point, 2 runs (24 atoms, 48 k-points, spin-polarised): 16 s each on 16 vCPUs (AMD EPYC).", "UppASD, classical Heisenberg Monte Carlo temperature scan with the model's ground state and spin waves (4 spins and 8 couplings per cell, supercells of some thousands of spins): 28 s on 16 vCPUs (Intel Xeon).", "Together these used 3.1 vCPU-hours."]}}